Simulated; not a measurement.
{"formula": "GdScO3", "space_group": "Pnma", "property": "refractive index and optical absorption", "method": {"name": "r²SCAN by independent particles, moved to HSE06's gap, without excitons, local fields, phonons or spin–orbit coupling", "program": "dft", "known_error": "We have no test on magnets, and in our tests on 54 other crystals with direct gaps over 1.2 eV, it missed the refractive index measured below the gap by 3% on average."}, "notes": ["In a magnet one shift for all transitions is crude, and those within an ion's own shell, which colour many such crystals, are missing. r²SCAN misplaces the f levels of Gd, so the transitions from or to them are unreliable.", "The onsets share the error of HSE06's gap. In our tests on 19 crystals other than halides to which it gave over 6 eV, HSE06 missed the measured gap, mostly an edge of absorption, by 0.65 eV on average, and was usually too narrow.", "The remaining notes are on the crystal's structure and ground state.", "The gap in r²SCAN is typically 20 to 30% too narrow, by our tests.", "r²SCAN can choose the wrong magnetic order, or give one to a crystal that really has none."], "caution": "The crystal's structure or ground state is in some doubt; see the notes after the results.", "values": {"refractive_index_at_long_wavelengths": 2.02, "electronic_permittivity": 4.08, "refractive_index_at_589_nm": 2.05, "refractive_index_at_589_nm_by_polarisation": {"along a": 2.06, "along b": 2.02, "along c": 2.07}, "birefringence_at_long_wavelengths": 0.046, "birefringence_at_589_nm": 0.049, "abbe_number": 46, "onset_of_direct_absorption_at_1_per_μm_eV": 6.29, "onset_above_band_gap_eV": 0.1, "onset_of_direct_absorption_at_10_per_μm_eV": 6.5, "direct_absorption_at_589_nm_per_μm": 0, "efficiency_of_an_ideal_solar_cell_0.5_μm_thick_by_direct_absorption_percent": 0.0}, "measured": ["Measured on GdScO3 (Pnma): refractive index 2.17 (film, ellipsometry at 400 nm)."], "structure": {"cell": {"a": 5.749, "b": 7.945, "c": 5.479}, "sites": [["Gd", "4c", 0.0605, 0.25, 0.4819], ["Sc", "4a", 0, 0, 0], ["O", "4c", 0.4497, 0.25, 0.6222], ["O", "8d", 0.1955, 0.5639, 0.6931]], "relaxed_in": "r²SCAN", "starting_structure": "a measured one from the Crystallography Open Database"}, "ground_state": {"method": "r²SCAN", "program": "dft", "energy_above_hull_meV_per_atom": 0, "magnetic_order": "antiferromagnetic"}, "notes_on_the_results": {"notes": ["Every transition is moved up by 1.57 eV, which makes the least direct gap 6.19 eV, as in HSE06. That is also its band gap.", "The transition across r²SCAN's least direct gap, at Γ, is weak: its Kane energy 2|p|²/m is 0.22 eV, as a mean over polarisations (0.67 along a, 0.00 along b and 0.00 along c). The first transition at that point whose mean Kane energy is 1 eV or more lies 1.11 eV higher.", "Some polarisation reaches 1 per μm at 6.22 eV, and at 6.40 eV all of them do, a spread of 0.19 eV. By axis, it is first reached at 6.22 eV along a, 6.34 eV along b and 6.40 eV along c.", "Up to 13 eV, the mean ε₂, smoothed, has a peak of 7.0 at 10.2 eV.", "The remaining notes are on the crystal's structure and ground state.", "Learned potentials relaxed some other structures of this formula and put them higher, and DFT didn't calculate them, so one may still be lower."]}, "run_times": {"this_property": ["HSE06 single point with band energies (20 atoms, 24 k-points, bands at 2 k-points, spin-polarised): 4.3 min on 16 vCPUs (AMD EPYC).", "r²SCAN single point with independent-particle optics, 2 runs (20 atoms, 150 k-points, spin-polarised): 85 s (1 k-point for the optics, 105 empty bands) and 18 min (124 empty bands) on 16 vCPUs.", "Together these used 6.4 vCPU-hours."]}}